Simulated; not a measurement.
{"formula": "CrVO3", "space_group": "R-3", "property": "electronic permittivity and Born charges", "method": {"name": "HSE06 perturbation theory, with the ions held, on the structure from r²SCAN+U (U = 1 eV on Cr and 1 eV on V), in its magnetic order", "program": "dft", "known_error": "In our tests of HSE06 on 15 magnetic insulators, beside four in which it gave no value or didn't finish, the electronic permittivity was typically 6% from the measured one, and no crystal's mean error was much over 10%, except in two compounds of Eu, whose values were 20 and 51% too high."}, "notes": ["The indices and the reflectance, at normal incidence, hold well below the gap and above the vibrations, and the polarisability is by Clausius and Mossotti's relation. A single permittivity is a mean over directions, and the single index and the reflectance follow from the mean electronic permittivity. The principal indices are listed lowest first, and the birefringence is their spread.", "Tensors have x along a and y in the plane of a and b, and a Born tensor is that of the atom at its site's listed position, with a row for each direction of the field.", "The structure's stability wasn't tested in HSE06.", "The remaining notes are on the crystal's structure and ground state.", "In our tests on oxides, the gap in r²SCAN with a U missed measured ones by 0.5 eV on average, and was about as often too wide as too narrow.", "r²SCAN+U can choose the wrong magnetic order, or give one to a crystal that really has none."], "caution": "Some of these results are doubtful; see the notes after them.", "structure": {"cell": {"a": 4.991, "c": 13.812}, "sites": [["Cr", "6c", 0, 0, 0.1531], ["V", "6c", 0, 0, 0.3504], ["O", "18f", 0.001, 0.3064, 0.7511]], "relaxed_in": "r²SCAN+U (U = 1 eV on Cr and 1 eV on V)", "starting_structure": "a calculated one from the Open Quantum Materials Database"}, "values": {"electronic_permittivity": 5.58, "refractive_index": 2.36, "principal_refractive_indices": [2.324, 2.383, 2.383], "birefringence": 0.059, "reflectance_below_the_gap": 0.164, "electronic_polarisability_Å3_per_formula_unit": 7.17, "electronic_permittivity_tensor": [[5.68, 0, 0], [0, 5.68, 0], [0, 0, 5.4]], "born_charges_e": [{"site": "Cr", "mean": 3.31, "tensor": [[3.39, -0.09, 0], [0.09, 3.39, 0], [0, 0, 3.14]]}, {"site": "V", "mean": 3.7, "tensor": [[3.62, 0.26, 0], [-0.26, 3.62, 0], [0, 0, 3.86]]}, {"site": "O", "mean": -2.33, "tensor": [[-2.44, 0.27, -0.77], [0.39, -2.24, -0.08], [-0.81, -0.29, -2.33]]}]}, "ground_state": {"method": "r²SCAN+U", "program": "dft", "energy_above_hull_meV_per_atom": 1, "magnetic_order": "antiferromagnetic"}, "notes_on_the_results": {"notes": ["Where the gap without exact exchange is narrow or closed, as it is here, HSE06's electronic permittivity can be far off."]}, "run_times": {"this_property": ["HSE06 single point (20 atoms, 49 k-points, spin-polarised): 4.6 min on 16 vCPUs (Intel Xeon).", "HSE06 DFPT permittivity and Born charges with their ground state (20 atoms, 49 k-points, further k-points of its own for the field's response, spin-polarised): 5.0 min on 32 vCPUs (Intel Xeon).", "Together these used 3.9 vCPU-hours."]}}